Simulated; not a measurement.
{"formula": "Tb5C2Br9", "space_group": "P2_1/c", "property": "effective masses", "method": {"name": "r²SCAN+rVV10 without spin–orbit coupling or phonons, as the bare bands' conductivity masses, averaged over each edge's carriers at 300 K", "program": "Our DFT code and BoltzTraP2 26.3.1"}, "notes": ["A carrier's mass is the harmonic mean over directions.", "The distance to the next band is the least at one k-point, among the states within 0.1 eV of the edge.", "A density-of-states mass gives the effective density of states at 300 K, and can lie under the conductivity mass where a band isn't parabolic.", "Real 4f levels, which are left out, can lie within the gap, and then take the place of a band edge.", "Values are capped at 50 mₑ. A heavier mass is only rough, and the interpolation's noise can make it far too light.", "Coordinates of k are in the reciprocal axes of the conventional cell.", "The remaining notes are on the crystal's structure and ground state.", "Tb is calculated as trivalent, with its 4f electrons held in the core, so their moment and levels are left out. Its PAW file is pslibrary's, regenerated with an added f projector that was set by agreement with VASP."], "caution": "Some of these results are doubtful; see the notes after them.", "values": {"electron_mass_mₑ": 7.4, "electron_masses_by_direction_mₑ": {"at 17° from the normal to the ab plane": 2.9, "at 17° from a": 19, "along b": "over 50"}, "electron_density_of_states_mass_mₑ": 6.9, "effective_density_of_conduction_states_at_300_K_per_cm3": 4.5e+20, "conduction_bottom_at": "zone-boundary point k = (0, 0.5, 0.5)", "distance_to_the_next_conduction_band_eV": 0.0, "hole_mass_mₑ": 13, "hole_masses_by_direction_mₑ": {"at 6° from the normal to the ab plane": 6.5, "along b": 19, "at 6° from a": 31}, "hole_density_of_states_mass_mₑ": 6.6, "effective_density_of_valence_states_at_300_K_per_cm3": 4.3e+20, "valence_top_at": "zone-boundary point k = (0.5, 0, 0)", "distance_to_the_next_valence_band_eV": 0.0}, "structure": {"cell": {"a": 9.726, "b": 16.346, "c": 13.259, "beta": 120.89}, "sites": [["Tb", "4e", 0.0018, 0.0552, 0.237], ["Tb", "4e", 0.0105, 0.1642, 0.7235], ["Tb", "4e", 0.1653, 0.5443, 0.0372], ["Tb", "4e", 0.2246, 0.1855, 0.5554], ["Tb", "4e", 0.367, 0.0569, 0.8145], ["C", "4e", 0.072, 0.031, 0.6703], ["C", "4e", 0.1314, 0.0882, 0.6205], ["Br", "4e", 0.0849, 0.6965, 0.1682], ["Br", "4e", 0.0951, 0.5704, 0.6476], ["Br", "4e", 0.1054, 0.1915, 0.1419], ["Br", "4e", 0.2905, 0.6782, 0.9678], ["Br", "4e", 0.311, 0.1829, 0.9405], ["Br", "4e", 0.3142, 0.065, 0.4435], ["Br", "4e", 0.3148, 0.5594, 0.4601], ["Br", "4e", 0.479, 0.5679, 0.2398], ["Br", "4e", 0.4792, 0.6811, 0.7439]], "relaxed_in": "r²SCAN+rVV10", "starting_structure": "a measured one from the Crystallography Open Database"}, "ground_state": {"method": "r²SCAN+rVV10", "program": "our DFT code", "energy_above_hull_meV_per_atom": 0, "magnetic_order_without_4f_moments": "none"}, "notes_on_the_results": {"notes": ["Electrons, whose edge lies at the zone-boundary point k = (0, 0.5, 0.5): 2.94 mₑ at 17° from the normal to the ab plane, 19.4 at 17° from a and 71 along b, with a harmonic mean of 7.40. Their density-of-states mass, with all bands and valleys, is 6.89 mₑ. Two bands meet at the edge, to within 5 meV.", "The remaining notes are on the crystal's structure and ground state.", "At its size, the gap in r²SCAN+rVV10 is typically 20 to 40% too narrow, by our tests, and can be under half the real one."], "on_the_method": {"known_error": "We have no test on bands as narrow as its electrons' and holes', whose masses depend strongly on the functional, and whose real carriers often hop as small polarons."}}, "run_times": {"this_property": ["Our DFT code, r²SCAN+rVV10 single point with band energies, 4 runs (64 atoms, 20 k-points): from 65 s (bands at 16 k-points) to 14 min (bands at 320 k-points) on 16 vCPUs (Intel Xeon), summing to 27 min.", "BoltzTraP2, band interpolation and Boltzmann transport (64 atoms, 8 bands, 66 irreducible k-points): 3 s on 4 vCPUs (AMD EPYC).", "Together these used 7.3 vCPU-hours."]}}